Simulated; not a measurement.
{"material": "amorphous Al₀.₈La₀.₂O₁.₅ on 4H-SiC", "family": "amorphous insulators on GaN and silicon carbide", "design": {"channel": "4H-SiC", "host": "Al", "guest": "La", "share": 0.2, "nitrogen": 0}, "what": "one periodic stack of amorphous Al₀.₈La₀.₂O₁.₅ and 4H-SiC(0001), with two interfaces", "formula": "Al35La9C120H24O78Si120", "method": "Quenched from the melt with the learned potential PET-MAD, and partly relaxed in r²SCAN with the channel's inner planes held. The barriers use this stack's line-up, HSE06 edges for the channel, and dielectric-dependent PBE0 edges for the vibrating glass. The channel is two mirrored halves, whose backs are capped with hydrogen and face each other across a gap.", "check_against_measurements": {"summary": "Barriers for holes were compared with 18 photoemission values from three groups, mostly of simple oxides on GaN. A change of insulator within one group's values was 0.63 eV off, against 1.03 eV for predicting no change, but among the metal oxides alone it was hardly better than predicting no change. Barriers for electrons failed the same check (1.6 eV off, no better than no change), and oxynitrides, the interface's own dipole and the other properties are unchecked.", "properties": {"barrier for holes": {"bar": "missed, with an error in a change of 0.63 eV, where 0.5 was allowed and predicting no change gives 1.03", "least_change_taken_as_resolved": "0.65 eV"}}, "failed": {"barrier for electrons": "an error in a change of 1.63 eV, against a bar of 0.50 and 1.60 for predicting no change"}}, "known_limit": "Against 12 measured cases on GaN and SiC, ten of this method's conduction edges were within about 0.8 eV, as often high as low. MgO's was about 3 eV too low, and that of an oxide of Al and Ti 1.5 eV too high. So a change in the barrier for electrons between insulators was no better than predicting none.", "caveats": ["By our own rule, a cell is partly crystallised if its cations' strongest Bragg peak is over half a perfect crystal's. Glassy ones have 0.15 to 0.4 of it, and some lie between.", "The hybrid's gaps of these glasses can miss those of real films by about 2 eV either way. Silica's is 9.9 eV against a measured 8.9 (Afanas'ev and Stesmans, 2000), and MgO's barriers on GaN are 2.3 eV for holes and 0.1 for electrons, against a measured 1.2 and 2.8 (Supardan and colleagues, 2019)."], "against_photoemission": "This very pair wasn't compared. In the check's Al₂O₃ on 4H-SiC, the insulator's conduction edge over the channel's valence edge is 0.82 eV below one group's measured value, and the barrier for holes is 0.71 eV above one group's measured value. This design may miss by another amount.", "quench_ps": 13.8, "partly_crystallised": false, "strongest_bragg_peak_of_the_cations": 0.19, "barriers_ev": {"electrons": 1.321, "holes": 2.267}, "r2scan_gap_at_one_k_point_ev": 2.142, "largest_force_left_ev_angstrom": 0.08, "structure_from_learned_potential": {"lattice_angstrom": [[9.228, 5.328, 0.0], [-9.228, 5.328, 0.0], [0.0, 0.0, 45.835]], "sites_fractional": [["Si", 0.0026, 0.5038, 0.5977], ["Si", 0.1678, 0.8332, 0.5984], ["Si", 0.9998, 0.0072, 0.599], ["Si", 0.1658, 0.3317, 0.5957], ["Si", 0.3365, 0.6697, 0.5971], ["Si", 0.3314, 0.1618, 0.5992], ["Si", 0.5033, 0.499, 0.5966], ["Si", 0.6689, 0.8352, 0.5973], ["Si", 0.504, 0.0018, 0.5963], ["Si", 0.6721, 0.3346, 0.5987], ["Si", 0.8387, 0.669, 0.6], ["Si", 0.8365, 0.1708, 0.5976], ["C", 0.1687, 0.6686, 0.5844], ["C", 0.3335, 0.9984, 0.5843], ["C", 0.1687, 0.1671, 0.5839], ["C", 0.3352, 0.5005, 0.5839], ["C", 0.5017, 0.8335, 0.5835], ["C", 0.5014, 0.3302, 0.5855], ["C", 0.6709, 0.667, 0.585], ["C", 0.8338, 0.0032, 0.5839], ["C", 0.6706, 0.1698, 0.5838], ["C", 0.8357, 0.5029, 0.5844], ["C", 0.0017, 0.8374, 0.5859], ["C", 0.0018, 0.3367, 0.5837], ["Si", 0.1668, 0.6671, 0.5429], ["Si", 0.3327, 0.9995, 0.543], ["Si", 0.167, 0.1663, 0.5429], ["Si", 0.3336, 0.5001, 0.5426], ["Si", 0.5002, 0.8332, 0.5426], ["Si", 0.5002, 0.3323, 0.5434], ["Si", 0.668, 0.6667, 0.5432], ["Si", 0.8334, 0.0007, 0.5429], ["Si", 0.6677, 0.1675, 0.5428], ["Si", 0.8335, 0.5006, 0.5432], ["Si", 0.0, 0.8341, 0.5437], ["Si", 0.9999, 0.3339, 0.5426], ["C", 0.1667, 0.5, 0.5293], ["C", 0.3333, 0.8333, 0.5293], ["C", 0.1667, 1.0, 0.5293], ["C", 0.3333, 0.3333, 0.5293], ["C", 0.5, 0.6667, 0.5293], ["C", 0.5, 0.1667, 0.5293], ["C", 0.6667, 0.5, 0.5293], ["C", 0.8333, 0.8333, 0.5293], ["C", 0.6667, 1.0, 0.5293], ["C", 0.8333, 0.3333, 0.5293], ["C", 0.0, 0.6667, 0.5293], ["C", 0.0, 0.1667, 0.5293], ["Si", 0.1667, 0.5, 0.488], ["Si", 0.3333, 0.8333, 0.488], ["Si", 0.1667, 1.0, 0.488], ["Si", 0.3333, 0.3333, 0.488], ["Si", 0.5, 0.6667, 0.488], ["Si", 0.5, 0.1667, 0.488], ["Si", 0.6667, 0.5, 0.488], ["Si", 0.8333, 0.8333, 0.488], ["Si", 0.6667, 1.0, 0.488], ["Si", 0.8333, 0.3333, 0.488], ["Si", 0.0, 0.6667, 0.488], ["Si", 0.0, 0.1667, 0.488], ["C", 0.1667, 0.6667, 0.4743], ["C", 0.3333, 0.0, 0.4743], ["C", 0.1667, 0.1667, 0.4743], ["C", 0.3333, 0.5, 0.4743], ["C", 0.5, 0.8333, 0.4743], ["C", 0.5, 0.3333, 0.4743], ["C", 0.6667, 0.6667, 0.4743], ["C", 0.8333, 0.0, 0.4743], ["C", 0.6667, 0.1667, 0.4743], ["C", 0.8333, 0.5, 0.4743], ["C", 0.0, 0.8333, 0.4743], ["C", 0.0, 0.3333, 0.4743], ["Si", 0.1667, 0.6667, 0.4331], ["Si", 0.3333, 0.0, 0.4331], ["Si", 0.1667, 0.1667, 0.4331], ["Si", 0.3333, 0.5, 0.4331], ["Si", 0.5, 0.8333, 0.4331], ["Si", 0.5, 0.3333, 0.4331], ["Si", 0.6667, 0.6667, 0.4331], ["Si", 0.8333, 0.0, 0.4331], ["Si", 0.6667, 0.1667, 0.4331], ["Si", 0.8333, 0.5, 0.4331], ["Si", 0.0, 0.8333, 0.4331], ["Si", 0.0, 0.3333, 0.4331], ["C", 1.0, 0.5, 0.4195], ["C", 0.1667, 0.8333, 0.4195], ["C", 0.0, 0.0, 0.4195], ["C", 0.1667, 0.3333, 0.4195], ["C", 0.3333, 0.6667, 0.4195], ["C", 0.3333, 0.1667, 0.4195], ["C", 0.5, 0.5, 0.4195], ["C", 0.6667, 0.8333, 0.4195], ["C", 0.5, 1.0, 0.4195], ["C", 0.6667, 0.3333, 0.4195], ["C", 0.8333, 0.6667, 0.4195], ["C", 0.8333, 0.1667, 0.4195], ["Si", 1.0, 0.5, 0.3782], ["Si", 0.1667, 0.8333, 0.3782], ["Si", 0.0, 0.0, 0.3782], ["Si", 0.1667, 0.3333, 0.3782], ["Si", 0.3333, 0.6667, 0.3782], ["Si", 0.3333, 0.1667, 0.3782], ["Si", 0.5, 0.5, 0.3782], ["Si", 0.6667, 0.8333, 0.3782], ["Si", 0.5, 1.0, 0.3782], ["Si", 0.6667, 0.3333, 0.3782], ["Si", 0.8333, 0.6667, 0.3782], ["Si", 0.8333, 0.1667, 0.3782], ["C", 0.1667, 0.6667, 0.3644], ["C", 0.3333, 0.0, 0.3644], ["C", 0.1667, 0.1667, 0.3644], ["C", 0.3333, 0.5, 0.3644], ["C", 0.5, 0.8333, 0.3644], ["C", 0.5, 0.3333, 0.3644], ["C", 0.6667, 0.6667, 0.3644], ["C", 0.8333, 0.0, 0.3644], ["C", 0.6667, 0.1667, 0.3644], ["C", 0.8333, 0.5, 0.3644], ["C", 0.0, 0.8333, 0.3644], ["C", 0.0, 0.3333, 0.3644], ["H", 0.1667, 0.6667, 0.341], ["H", 0.3333, 0.0, 0.341], ["H", 0.1667, 0.1667, 0.341], ["H", 0.3333, 0.5, 0.341], ["H", 0.5, 0.8333, 0.341], ["H", 0.5, 0.3333, 0.341], ["H", 0.6667, 0.6667, 0.341], ["H", 0.8333, 0.0, 0.341], ["H", 0.6667, 0.1667, 0.341], ["H", 0.8333, 0.5, 0.341], ["H", 0.0, 0.8333, 0.341], ["H", 0.0, 0.3333, 0.341], ["Si", 0.0006, 0.5, 0.9972], ["Si", 0.1707, 0.8421, 0.9968], ["Si", 0.0003, 0.0037, 0.0002], ["Si", 0.1674, 0.3345, 0.0079], ["Si", 0.3427, 0.6699, 0.9969], ["Si", 0.337, 0.1777, 0.0014], ["Si", 0.5109, 0.5052, 0.0043], ["Si", 0.6713, 0.8384, 0.9986], ["Si", 0.4994, 0.0059, 0.0012], ["Si", 0.666, 0.3354, 0.001], ["Si", 0.8409, 0.6727, 0.9968], ["Si", 0.826, 0.167, 0.9979], ["C", 0.1715, 0.6697, 0.0099], ["C", 0.3323, 0.006, 0.0136], ["C", 0.1673, 0.1686, 0.0153], ["C", 0.3368, 0.5028, 0.0134], ["C", 0.5022, 0.836, 0.0127], ["C", 0.5033, 0.3367, 0.0162], ["C", 0.6759, 0.6756, 0.0139], ["C", 0.8333, 0.0047, 0.0128], ["C", 0.6673, 0.1705, 0.0148], ["C", 0.8366, 0.5038, 0.0122], ["C", 0.0033, 0.8369, 0.0126], ["C", 0.9988, 0.3333, 0.0125], ["Si", 0.1677, 0.6681, 0.0533], ["Si", 0.3326, 0.0006, 0.0547], ["Si", 0.1665, 0.166, 0.0563], ["Si", 0.334, 0.5014, 0.0558], ["Si", 0.5003, 0.8337, 0.0543], ["Si", 0.501, 0.3332, 0.0562], ["Si", 0.67, 0.6693, 0.0549], ["Si", 0.8322, 0.0002, 0.0544], ["Si", 0.6668, 0.1671, 0.0552], ["Si", 0.8343, 0.5016, 0.054], ["Si", 0.0002, 0.8331, 0.0541], ["Si", 0.9985, 0.333, 0.0552], ["C", 0.1667, 0.5, 0.0685], ["C", 0.3333, 0.8333, 0.0685], ["C", 0.1667, 1.0, 0.0685], ["C", 0.3333, 0.3333, 0.0685], ["C", 0.5, 0.6667, 0.0685], ["C", 0.5, 0.1667, 0.0685], ["C", 0.6667, 0.5, 0.0685], ["C", 0.8333, 0.8333, 0.0685], ["C", 0.6667, 1.0, 0.0685], ["C", 0.8333, 0.3333, 0.0685], ["C", 0.0, 0.6667, 0.0685], ["C", 0.0, 0.1667, 0.0685], ["Si", 0.1667, 0.5, 0.1099], ["Si", 0.3333, 0.8333, 0.1099], ["Si", 0.1667, 1.0, 0.1099], ["Si", 0.3333, 0.3333, 0.1099], ["Si", 0.5, 0.6667, 0.1099], ["Si", 0.5, 0.1667, 0.1099], ["Si", 0.6667, 0.5, 0.1099], ["Si", 0.8333, 0.8333, 0.1099], ["Si", 0.6667, 1.0, 0.1099], ["Si", 0.8333, 0.3333, 0.1099], ["Si", 0.0, 0.6667, 0.1099], ["Si", 0.0, 0.1667, 0.1099], ["C", 0.1667, 0.6667, 0.1236], ["C", 0.3333, 0.0, 0.1236], ["C", 0.1667, 0.1667, 0.1236], ["C", 0.3333, 0.5, 0.1236], ["C", 0.5, 0.8333, 0.1236], ["C", 0.5, 0.3333, 0.1236], ["C", 0.6667, 0.6667, 0.1236], ["C", 0.8333, 0.0, 0.1236], ["C", 0.6667, 0.1667, 0.1236], ["C", 0.8333, 0.5, 0.1236], ["C", 0.0, 0.8333, 0.1236], ["C", 0.0, 0.3333, 0.1236], ["Si", 0.1667, 0.6667, 0.1648], ["Si", 0.3333, 0.0, 0.1648], ["Si", 0.1667, 0.1667, 0.1648], ["Si", 0.3333, 0.5, 0.1648], ["Si", 0.5, 0.8333, 0.1648], ["Si", 0.5, 0.3333, 0.1648], ["Si", 0.6667, 0.6667, 0.1648], ["Si", 0.8333, 0.0, 0.1648], ["Si", 0.6667, 0.1667, 0.1648], ["Si", 0.8333, 0.5, 0.1648], ["Si", 0.0, 0.8333, 0.1648], ["Si", 0.0, 0.3333, 0.1648], ["C", 1.0, 0.5, 0.1784], ["C", 0.1667, 0.8333, 0.1784], ["C", 0.0, 0.0, 0.1784], ["C", 0.1667, 0.3333, 0.1784], ["C", 0.3333, 0.6667, 0.1784], ["C", 0.3333, 0.1667, 0.1784], ["C", 0.5, 0.5, 0.1784], ["C", 0.6667, 0.8333, 0.1784], ["C", 0.5, 1.0, 0.1784], ["C", 0.6667, 0.3333, 0.1784], ["C", 0.8333, 0.6667, 0.1784], ["C", 0.8333, 0.1667, 0.1784], ["Si", 1.0, 0.5, 0.2197], ["Si", 0.1667, 0.8333, 0.2197], ["Si", 0.0, 0.0, 0.2197], ["Si", 0.1667, 0.3333, 0.2197], ["Si", 0.3333, 0.6667, 0.2197], ["Si", 0.3333, 0.1667, 0.2197], ["Si", 0.5, 0.5, 0.2197], ["Si", 0.6667, 0.8333, 0.2197], ["Si", 0.5, 1.0, 0.2197], ["Si", 0.6667, 0.3333, 0.2197], ["Si", 0.8333, 0.6667, 0.2197], ["Si", 0.8333, 0.1667, 0.2197], ["C", 0.1667, 0.6667, 0.2335], ["C", 0.3333, 0.0, 0.2335], ["C", 0.1667, 0.1667, 0.2335], ["C", 0.3333, 0.5, 0.2335], ["C", 0.5, 0.8333, 0.2335], ["C", 0.5, 0.3333, 0.2335], ["C", 0.6667, 0.6667, 0.2335], ["C", 0.8333, 0.0, 0.2335], ["C", 0.6667, 0.1667, 0.2335], ["C", 0.8333, 0.5, 0.2335], ["C", 0.0, 0.8333, 0.2335], ["C", 0.0, 0.3333, 0.2335], ["H", 0.1667, 0.6667, 0.2568], ["H", 0.3333, 0.0, 0.2568], ["H", 0.1667, 0.1667, 0.2568], ["H", 0.3333, 0.5, 0.2568], ["H", 0.5, 0.8333, 0.2568], ["H", 0.5, 0.3333, 0.2568], ["H", 0.6667, 0.6667, 0.2568], ["H", 0.8333, 0.0, 0.2568], ["H", 0.6667, 0.1667, 0.2568], ["H", 0.8333, 0.5, 0.2568], ["H", 0.0, 0.8333, 0.2568], ["H", 0.0, 0.3333, 0.2568], ["O", 0.4924, 0.6526, 0.8092], ["O", 0.999, 0.5112, 0.6339], ["Al", 0.5497, 0.5306, 0.8211], ["O", 0.8532, 0.4311, 0.862], ["O", 0.8666, 0.0408, 0.6839], ["La", 0.1508, 0.8524, 0.7426], ["Al", 0.5871, 0.2567, 0.8921], ["O", 0.0622, 0.2003, 0.8089], ["O", 0.9295, 0.8865, 0.7291], ["O", 0.6424, 0.4944, 0.7941], ["Al", 0.8168, 0.5783, 0.8665], ["O", 0.7018, 0.0809, 0.7374], ["O", 0.2089, 0.0933, 0.729], ["O", 0.4672, 0.8344, 0.8466], ["Al", 0.1649, 0.3706, 0.696], ["Al", 0.5913, 0.8412, 0.8171], ["Al", 0.3363, 0.6495, 0.8586], ["Al", 0.3261, 0.2258, 0.7527], ["O", 0.7983, 0.1701, 0.9631], ["O", 0.1671, 0.3362, 0.6323], ["O", 0.3358, 0.6542, 0.633], ["O", 0.7608, 0.6014, 0.9013], ["O", 0.7177, 0.5739, 0.7284], ["O", 0.4768, 0.4722, 0.9213], ["O", 0.3319, 0.5024, 0.6811], ["O", 0.0997, 0.8232, 0.7913], ["Al", 0.5857, 0.5817, 0.8896], ["O", 0.7739, 0.9234, 0.8235], ["Al", 0.1009, 0.8763, 0.8694], ["O", 0.3754, 0.9955, 0.6802], ["O", 0.1319, 0.1999, 0.6855], ["O", 0.0844, 0.987, 0.8409], ["La", 0.5984, 0.1714, 0.786], ["O", 0.8581, 0.5036, 0.6779], ["Al", 0.8522, 0.3512, 0.6558], ["O", 0.9964, 0.0354, 0.6336], ["La", 0.954, 0.4675, 0.7239], ["O", 0.6387, 0.322, 0.9655], ["O", 0.6706, 0.8352, 0.6321], ["La", 0.6481, 0.5026, 0.6731], ["O", 0.7069, 0.213, 0.6817], ["Al", 0.747, 0.7516, 0.7251], ["O", 0.5099, 0.2857, 0.7486], ["Al", 0.9144, 0.6936, 0.9247], ["Al", 0.9257, 0.4147, 0.9275], ["Al", 0.7911, 0.2468, 0.8505], ["O", 0.603, 0.1457, 0.8637], ["O", 0.3786, 0.0225, 0.8205], ["O", 0.1811, 0.859, 0.9614], ["O", 0.6772, 0.6013, 0.8507], ["Al", 0.5235, 0.6387, 0.9443], ["O", 0.0253, 0.3794, 0.9006], ["O", 0.8573, 0.1963, 0.6338], ["La", 0.9716, 0.5527, 0.8059], ["Al", 0.3489, 0.3523, 0.8677], ["O", 0.6134, 0.7448, 0.9115], ["O", 0.9026, 0.1681, 0.8577], ["O", 0.3751, 0.6633, 0.9612], ["Al", 0.5731, 0.9044, 0.7492], ["O", 0.0012, 0.6967, 0.8561], ["O", 0.7433, 0.299, 0.9158], ["O", 0.2644, 0.129, 0.7866], ["O", 0.5573, 0.9255, 0.7868], ["Al", 0.2004, 0.9821, 0.8112], ["La", 0.1598, 0.0782, 0.9287], ["Al", 0.7232, 0.9327, 0.9251], ["Al", 0.4339, 0.9832, 0.8531], ["O", 0.1138, 0.6865, 0.6918], ["O", 0.4959, 0.0174, 0.9663], ["O", 0.6045, 0.7628, 0.7419], ["O", 0.5303, 0.5092, 0.9693], ["O", 0.3174, 0.1392, 0.6346], ["O", 0.791, 0.2771, 0.8134], ["La", 0.3458, 0.7453, 0.6872], ["Al", 0.2396, 0.2722, 0.8012], ["O", 0.6889, 0.3369, 0.6344], ["O", 0.3875, 0.8269, 0.7366], ["O", 0.9042, 0.0558, 0.9129], ["O", 0.603, 0.9991, 0.9198], ["O", 0.0122, 0.0238, 0.9657], ["La", 0.3247, 0.5981, 0.7654], ["Al", 0.9453, 0.0612, 0.8312], ["O", 0.9942, 0.3345, 0.6792], ["O", 0.852, 0.6668, 0.6362], ["O", 0.418, 0.5458, 0.8693], ["O", 0.5116, 0.0037, 0.631], ["Al", 0.0034, 0.1793, 0.6556], ["O", 0.8538, 0.6778, 0.9611], ["Al", 0.0023, 0.2102, 0.8905], ["O", 0.4886, 0.4928, 0.6328], ["Al", 0.662, 0.4564, 0.7582], ["O", 0.1053, 0.6095, 0.7634], ["O", 0.1656, 0.4529, 0.728], ["O", 0.2556, 0.6684, 0.8908], ["Al", 0.0683, 0.5506, 0.8785], ["O", 0.3705, 0.3624, 0.8284], ["O", 0.5127, 0.3535, 0.876], ["Al", 0.2346, 0.9882, 0.6584], ["Al", 0.005, 0.6668, 0.6582], ["O", 0.3073, 0.3698, 0.7679], ["O", 0.5995, 0.9394, 0.682], ["O", 0.1817, 0.2353, 0.8853], ["Al", 0.7471, 0.0925, 0.7011], ["O", 0.0286, 0.859, 0.9053], ["O", 0.6692, 0.8268, 0.9623], ["O", 0.1611, 0.8215, 0.6352], ["O", 0.3373, 0.2186, 0.9668], ["Al", 0.0542, 0.0272, 0.7044], ["Al", 0.3302, 0.4924, 0.6437], ["Al", 0.5476, 0.0675, 0.6655], ["O", 0.7986, 0.4094, 0.7627], ["Al", 0.7228, 0.8807, 0.667], ["O", 0.289, 0.9438, 0.8774], ["Al", 0.4979, 0.3463, 0.9461], ["Al", 0.6369, 0.1552, 0.9432], ["O", 0.0821, 0.9177, 0.6801], ["La", 0.3422, 0.8438, 0.9262], ["O", 0.701, 0.7341, 0.6868], ["O", 0.9911, 0.4739, 0.9626], ["O", 0.1568, 0.5561, 0.8419], ["O", 0.9933, 0.5912, 0.9122], ["O", 0.473, 0.1878, 0.9231]]}, "structure_after_r2scan": {"lattice_angstrom": [[9.228, 5.328, 0.0], [-9.228, 5.328, 0.0], [0.0, 0.0, 45.835]], "sites_fractional": [["Si", 0.9999, 0.5006, 0.598], ["Si", 0.1654, 0.8298, 0.5983], ["Si", 0.9975, 0.0044, 0.5988], ["Si", 0.1627, 0.3281, 0.5959], ["Si", 0.3342, 0.6673, 0.5974], ["Si", 0.3284, 0.1584, 0.5994], ["Si", 0.5013, 0.4966, 0.5965], ["Si", 0.6668, 0.8325, 0.5973], ["Si", 0.502, 0.9994, 0.5965], ["Si", 0.6694, 0.3318, 0.5986], ["Si", 0.8361, 0.6661, 0.6], ["Si", 0.8337, 0.1677, 0.5974], ["C", 0.1666, 0.6655, 0.5845], ["C", 0.3317, 0.9959, 0.5843], ["C", 0.1668, 0.1647, 0.5838], ["C", 0.3329, 0.498, 0.5841], ["C", 0.4997, 0.8312, 0.5837], ["C", 0.4989, 0.3278, 0.5855], ["C", 0.6687, 0.6647, 0.5849], ["C", 0.8316, 0.0004, 0.5838], ["C", 0.6683, 0.1672, 0.5838], ["C", 0.8337, 0.5003, 0.5844], ["C", 0.9999, 0.8351, 0.5859], ["C", 0.9997, 0.3341, 0.5838], ["Si", 0.1665, 0.6666, 0.5431], ["Si", 0.3324, 0.9991, 0.5432], ["Si", 0.1668, 0.1659, 0.543], ["Si", 0.3331, 0.4996, 0.5427], ["Si", 0.4998, 0.8328, 0.5428], ["Si", 0.4997, 0.3316, 0.5435], ["Si", 0.6678, 0.6662, 0.5433], ["Si", 0.8329, 0.0003, 0.543], ["Si", 0.6674, 0.1671, 0.5429], ["Si", 0.8332, 0.5002, 0.5433], ["Si", 0.9997, 0.8338, 0.5438], ["Si", 0.9995, 0.3335, 0.5427], ["C", 0.1667, 0.5, 0.5293], ["C", 0.3333, 0.8333, 0.5293], ["C", 0.1667, 1.0, 0.5293], ["C", 0.3333, 0.3333, 0.5293], ["C", 0.5, 0.6667, 0.5293], ["C", 0.5, 0.1667, 0.5293], ["C", 0.6667, 0.5, 0.5293], ["C", 0.8333, 0.8333, 0.5293], ["C", 0.6667, 1.0, 0.5293], ["C", 0.8333, 0.3333, 0.5293], ["C", 0.0, 0.6667, 0.5293], ["C", 0.0, 0.1667, 0.5293], ["Si", 0.1667, 0.5, 0.488], ["Si", 0.3333, 0.8333, 0.488], ["Si", 0.1667, 1.0, 0.488], ["Si", 0.3333, 0.3333, 0.488], ["Si", 0.5, 0.6667, 0.488], ["Si", 0.5, 0.1667, 0.488], ["Si", 0.6667, 0.5, 0.488], ["Si", 0.8333, 0.8333, 0.488], ["Si", 0.6667, 1.0, 0.488], ["Si", 0.8333, 0.3333, 0.488], ["Si", 0.0, 0.6667, 0.488], ["Si", 0.0, 0.1667, 0.488], ["C", 0.1667, 0.6667, 0.4743], ["C", 0.3333, 0.0, 0.4743], ["C", 0.1667, 0.1667, 0.4743], ["C", 0.3333, 0.5, 0.4743], ["C", 0.5, 0.8333, 0.4743], ["C", 0.5, 0.3333, 0.4743], ["C", 0.6667, 0.6667, 0.4743], ["C", 0.8333, 0.0, 0.4743], ["C", 0.6667, 0.1667, 0.4743], ["C", 0.8333, 0.5, 0.4743], ["C", 0.0, 0.8333, 0.4743], ["C", 0.0, 0.3333, 0.4743], ["Si", 0.1667, 0.6667, 0.4331], ["Si", 0.3333, 0.0, 0.4331], ["Si", 0.1667, 0.1667, 0.4331], ["Si", 0.3333, 0.5, 0.4331], ["Si", 0.5, 0.8333, 0.4331], ["Si", 0.5, 0.3333, 0.4331], ["Si", 0.6667, 0.6667, 0.4331], ["Si", 0.8333, 0.0, 0.4331], ["Si", 0.6667, 0.1667, 0.4331], ["Si", 0.8333, 0.5, 0.4331], ["Si", 0.0, 0.8333, 0.4331], ["Si", 0.0, 0.3333, 0.4331], ["C", 1.0, 0.5, 0.4195], ["C", 0.1667, 0.8333, 0.4195], ["C", 0.0, 0.0, 0.4195], ["C", 0.1667, 0.3333, 0.4195], ["C", 0.3333, 0.6667, 0.4195], ["C", 0.3333, 0.1667, 0.4195], ["C", 0.5, 0.5, 0.4195], ["C", 0.6667, 0.8333, 0.4195], ["C", 0.5, 1.0, 0.4195], ["C", 0.6667, 0.3333, 0.4195], ["C", 0.8333, 0.6667, 0.4195], ["C", 0.8333, 0.1667, 0.4195], ["Si", 1.0, 0.5, 0.3782], ["Si", 0.1667, 0.8333, 0.3782], ["Si", 0.0, 0.0, 0.3782], ["Si", 0.1667, 0.3333, 0.3782], ["Si", 0.3333, 0.6667, 0.3782], ["Si", 0.3333, 0.1667, 0.3782], ["Si", 0.5, 0.5, 0.3782], ["Si", 0.6667, 0.8333, 0.3782], ["Si", 0.5, 1.0, 0.3782], ["Si", 0.6667, 0.3333, 0.3782], ["Si", 0.8333, 0.6667, 0.3782], ["Si", 0.8333, 0.1667, 0.3782], ["C", 0.1667, 0.6667, 0.3644], ["C", 0.3333, 0.0, 0.3644], ["C", 0.1667, 0.1667, 0.3644], ["C", 0.3333, 0.5, 0.3644], ["C", 0.5, 0.8333, 0.3644], ["C", 0.5, 0.3333, 0.3644], ["C", 0.6667, 0.6667, 0.3644], ["C", 0.8333, 0.0, 0.3644], ["C", 0.6667, 0.1667, 0.3644], ["C", 0.8333, 0.5, 0.3644], ["C", 0.0, 0.8333, 0.3644], ["C", 0.0, 0.3333, 0.3644], ["H", 0.1667, 0.6667, 0.341], ["H", 0.3333, 0.0, 0.341], ["H", 0.1667, 0.1667, 0.341], ["H", 0.3333, 0.5, 0.341], ["H", 0.5, 0.8333, 0.341], ["H", 0.5, 0.3333, 0.341], ["H", 0.6667, 0.6667, 0.341], ["H", 0.8333, 0.0, 0.341], ["H", 0.6667, 0.1667, 0.341], ["H", 0.8333, 0.5, 0.341], ["H", 0.0, 0.8333, 0.341], ["H", 0.0, 0.3333, 0.341], ["Si", 0.9976, 0.497, 0.9973], ["Si", 0.1686, 0.8394, 0.9968], ["Si", 0.9982, 0.0017, 0.0001], ["Si", 0.1652, 0.332, 0.0078], ["Si", 0.3392, 0.6663, 0.9974], ["Si", 0.3336, 0.1746, 0.0016], ["Si", 0.508, 0.5017, 0.0041], ["Si", 0.6681, 0.8347, 0.9984], ["Si", 0.4966, 0.0021, 0.0014], ["Si", 0.6624, 0.3318, 0.0009], ["Si", 0.8377, 0.6691, 0.997], ["Si", 0.8239, 0.165, 0.9978], ["C", 0.1687, 0.6671, 0.01], ["C", 0.3303, 0.0035, 0.0137], ["C", 0.1645, 0.1662, 0.0155], ["C", 0.3348, 0.5003, 0.0137], ["C", 0.5, 0.8331, 0.0129], ["C", 0.5007, 0.3341, 0.0162], ["C", 0.6729, 0.6725, 0.0139], ["C", 0.8309, 0.0021, 0.0125], ["C", 0.6648, 0.1676, 0.0147], ["C", 0.8335, 0.5005, 0.0122], ["C", 0.001, 0.8345, 0.0125], ["C", 0.9967, 0.3311, 0.0126], ["Si", 0.1672, 0.6675, 0.0532], ["Si", 0.3323, 0.0004, 0.0547], ["Si", 0.166, 0.1656, 0.0562], ["Si", 0.3336, 0.5008, 0.0558], ["Si", 0.4999, 0.8331, 0.0543], ["Si", 0.5007, 0.3328, 0.0561], ["Si", 0.6696, 0.6688, 0.0548], ["Si", 0.8317, 0.9997, 0.0541], ["Si", 0.6664, 0.1666, 0.0551], ["Si", 0.8336, 0.5008, 0.0539], ["Si", 0.9998, 0.8328, 0.0539], ["Si", 0.9982, 0.3323, 0.0551], ["C", 0.1667, 0.5, 0.0685], ["C", 0.3333, 0.8333, 0.0685], ["C", 0.1667, 1.0, 0.0685], ["C", 0.3333, 0.3333, 0.0685], ["C", 0.5, 0.6667, 0.0685], ["C", 0.5, 0.1667, 0.0685], ["C", 0.6667, 0.5, 0.0685], ["C", 0.8333, 0.8333, 0.0685], ["C", 0.6667, 1.0, 0.0685], ["C", 0.8333, 0.3333, 0.0685], ["C", 0.0, 0.6667, 0.0685], ["C", 0.0, 0.1667, 0.0685], ["Si", 0.1667, 0.5, 0.1099], ["Si", 0.3333, 0.8333, 0.1099], ["Si", 0.1667, 1.0, 0.1099], ["Si", 0.3333, 0.3333, 0.1099], ["Si", 0.5, 0.6667, 0.1099], ["Si", 0.5, 0.1667, 0.1099], ["Si", 0.6667, 0.5, 0.1099], ["Si", 0.8333, 0.8333, 0.1099], ["Si", 0.6667, 1.0, 0.1099], ["Si", 0.8333, 0.3333, 0.1099], ["Si", 0.0, 0.6667, 0.1099], ["Si", 0.0, 0.1667, 0.1099], ["C", 0.1667, 0.6667, 0.1236], ["C", 0.3333, 0.0, 0.1236], ["C", 0.1667, 0.1667, 0.1236], ["C", 0.3333, 0.5, 0.1236], ["C", 0.5, 0.8333, 0.1236], ["C", 0.5, 0.3333, 0.1236], ["C", 0.6667, 0.6667, 0.1236], ["C", 0.8333, 0.0, 0.1236], ["C", 0.6667, 0.1667, 0.1236], ["C", 0.8333, 0.5, 0.1236], ["C", 0.0, 0.8333, 0.1236], ["C", 0.0, 0.3333, 0.1236], ["Si", 0.1667, 0.6667, 0.1648], ["Si", 0.3333, 0.0, 0.1648], ["Si", 0.1667, 0.1667, 0.1648], ["Si", 0.3333, 0.5, 0.1648], ["Si", 0.5, 0.8333, 0.1648], ["Si", 0.5, 0.3333, 0.1648], ["Si", 0.6667, 0.6667, 0.1648], ["Si", 0.8333, 0.0, 0.1648], ["Si", 0.6667, 0.1667, 0.1648], ["Si", 0.8333, 0.5, 0.1648], ["Si", 0.0, 0.8333, 0.1648], ["Si", 0.0, 0.3333, 0.1648], ["C", 1.0, 0.5, 0.1784], ["C", 0.1667, 0.8333, 0.1784], ["C", 0.0, 0.0, 0.1784], ["C", 0.1667, 0.3333, 0.1784], ["C", 0.3333, 0.6667, 0.1784], ["C", 0.3333, 0.1667, 0.1784], ["C", 0.5, 0.5, 0.1784], ["C", 0.6667, 0.8333, 0.1784], ["C", 0.5, 1.0, 0.1784], ["C", 0.6667, 0.3333, 0.1784], ["C", 0.8333, 0.6667, 0.1784], ["C", 0.8333, 0.1667, 0.1784], ["Si", 1.0, 0.5, 0.2197], ["Si", 0.1667, 0.8333, 0.2197], ["Si", 0.0, 0.0, 0.2197], ["Si", 0.1667, 0.3333, 0.2197], ["Si", 0.3333, 0.6667, 0.2197], ["Si", 0.3333, 0.1667, 0.2197], ["Si", 0.5, 0.5, 0.2197], ["Si", 0.6667, 0.8333, 0.2197], ["Si", 0.5, 1.0, 0.2197], ["Si", 0.6667, 0.3333, 0.2197], ["Si", 0.8333, 0.6667, 0.2197], ["Si", 0.8333, 0.1667, 0.2197], ["C", 0.1667, 0.6667, 0.2335], ["C", 0.3333, 0.0, 0.2335], ["C", 0.1667, 0.1667, 0.2335], ["C", 0.3333, 0.5, 0.2335], ["C", 0.5, 0.8333, 0.2335], ["C", 0.5, 0.3333, 0.2335], ["C", 0.6667, 0.6667, 0.2335], ["C", 0.8333, 0.0, 0.2335], ["C", 0.6667, 0.1667, 0.2335], ["C", 0.8333, 0.5, 0.2335], ["C", 0.0, 0.8333, 0.2335], ["C", 0.0, 0.3333, 0.2335], ["H", 0.1667, 0.6667, 0.2568], ["H", 0.3333, 0.0, 0.2568], ["H", 0.1667, 0.1667, 0.2568], ["H", 0.3333, 0.5, 0.2568], ["H", 0.5, 0.8333, 0.2568], ["H", 0.5, 0.3333, 0.2568], ["H", 0.6667, 0.6667, 0.2568], ["H", 0.8333, 0.0, 0.2568], ["H", 0.6667, 0.1667, 0.2568], ["H", 0.8333, 0.5, 0.2568], ["H", 0.0, 0.8333, 0.2568], ["H", 0.0, 0.3333, 0.2568], ["O", 0.4785, 0.633, 0.8095], ["O", 0.9936, 0.5057, 0.6342], ["Al", 0.5357, 0.5106, 0.8211], ["O", 0.8356, 0.4123, 0.8621], ["O", 0.8555, 0.0283, 0.6839], ["La", 0.1327, 0.8347, 0.7436], ["Al", 0.5701, 0.237, 0.8922], ["O", 0.0442, 0.1774, 0.8097], ["O", 0.9152, 0.8682, 0.7283], ["O", 0.63, 0.4752, 0.7944], ["Al", 0.8012, 0.56, 0.8674], ["O", 0.6877, 0.0626, 0.7377], ["O", 0.1939, 0.0732, 0.729], ["O", 0.4496, 0.8142, 0.8471], ["Al", 0.1591, 0.3614, 0.6956], ["Al", 0.5756, 0.8207, 0.818], ["Al", 0.3181, 0.6302, 0.8594], ["Al", 0.3087, 0.2056, 0.753], ["O", 0.7959, 0.1701, 0.9628], ["O", 0.163, 0.3309, 0.6325], ["O", 0.3321, 0.6492, 0.6334], ["O", 0.7455, 0.5887, 0.9019], ["O", 0.7026, 0.5552, 0.7285], ["O", 0.4647, 0.4589, 0.9215], ["O", 0.3265, 0.4911, 0.6807], ["O", 0.0777, 0.8026, 0.7918], ["Al", 0.5705, 0.5673, 0.8897], ["O", 0.7565, 0.9021, 0.8257], ["Al", 0.0867, 0.8584, 0.8703], ["O", 0.3645, 0.9846, 0.6802], ["O", 0.1215, 0.1876, 0.6863], ["O", 0.0685, 0.967, 0.8417], ["La", 0.5865, 0.153, 0.786], ["O", 0.8507, 0.4938, 0.678], ["Al", 0.8453, 0.3429, 0.6556], ["O", 0.9931, 0.032, 0.6334], ["La", 0.943, 0.4539, 0.724], ["O", 0.6314, 0.3135, 0.9655], ["O", 0.668, 0.8302, 0.6321], ["La", 0.6391, 0.4901, 0.6722], ["O", 0.6988, 0.2007, 0.6817], ["Al", 0.7319, 0.733, 0.725], ["O", 0.4928, 0.2662, 0.7495], ["Al", 0.9004, 0.6785, 0.925], ["Al", 0.9117, 0.3977, 0.9285], ["Al", 0.7749, 0.2277, 0.8512], ["O", 0.5861, 0.1259, 0.8639], ["O", 0.3587, 0.9979, 0.8205], ["O", 0.1805, 0.8551, 0.9613], ["O", 0.6607, 0.5806, 0.8512], ["Al", 0.513, 0.6271, 0.9442], ["O", 0.0105, 0.3623, 0.9014], ["O", 0.8532, 0.1916, 0.6337], ["La", 0.9509, 0.5323, 0.8065], ["Al", 0.3335, 0.3342, 0.8676], ["O", 0.5978, 0.7312, 0.9113], ["O", 0.8876, 0.1512, 0.8584], ["O", 0.3686, 0.6556, 0.9617], ["Al", 0.5607, 0.8866, 0.7498], ["O", 0.9868, 0.6779, 0.8574], ["O", 0.729, 0.285, 0.9156], ["O", 0.2454, 0.1073, 0.7868], ["O", 0.5455, 0.9068, 0.7875], ["Al", 0.1815, 0.9612, 0.8117], ["La", 0.156, 0.0651, 0.9288], ["Al", 0.7123, 0.9182, 0.9249], ["Al", 0.417, 0.9638, 0.8532], ["O", 0.1018, 0.6785, 0.6933], ["O", 0.4914, 0.0088, 0.9666], ["O", 0.5909, 0.7448, 0.7422], ["O", 0.5267, 0.5032, 0.9692], ["O", 0.311, 0.1327, 0.6347], ["O", 0.7749, 0.257, 0.8141], ["La", 0.3317, 0.7292, 0.6883], ["Al", 0.221, 0.2512, 0.8016], ["O", 0.6849, 0.333, 0.6344], ["O", 0.3745, 0.8113, 0.7377], ["O", 0.8919, 0.0389, 0.913], ["O", 0.5948, 0.988, 0.92], ["O", 0.0119, 0.0236, 0.9657], ["La", 0.3105, 0.582, 0.7664], ["Al", 0.9282, 0.0409, 0.8325], ["O", 0.9867, 0.3242, 0.6793], ["O", 0.8469, 0.6614, 0.6361], ["O", 0.4012, 0.5273, 0.8697], ["O", 0.5105, 0.0012, 0.6311], ["Al", 0.9948, 0.1703, 0.6557], ["O", 0.8484, 0.6714, 0.9615], ["Al", 0.9887, 0.1936, 0.8911], ["O", 0.4859, 0.4891, 0.6326], ["Al", 0.6462, 0.4368, 0.7582], ["O", 0.0892, 0.5871, 0.7651], ["O", 0.1649, 0.4555, 0.7262], ["O", 0.2393, 0.6521, 0.8915], ["Al", 0.0514, 0.5341, 0.879], ["O", 0.355, 0.3439, 0.8282], ["O", 0.4943, 0.3318, 0.8761], ["Al", 0.2261, 0.9797, 0.6581], ["Al", 0.9968, 0.6627, 0.6586], ["O", 0.2852, 0.3476, 0.7679], ["O", 0.5869, 0.9247, 0.6824], ["O", 0.1675, 0.2186, 0.8856], ["Al", 0.735, 0.078, 0.7015], ["O", 0.0169, 0.8435, 0.906], ["O", 0.6632, 0.8193, 0.9621], ["O", 0.1566, 0.815, 0.6351], ["O", 0.3306, 0.2135, 0.967], ["Al", 0.0404, 0.0099, 0.7039], ["Al", 0.3265, 0.4869, 0.6434], ["Al", 0.5369, 0.0544, 0.6661], ["O", 0.7834, 0.3902, 0.7625], ["Al", 0.7109, 0.8672, 0.6674], ["O", 0.2756, 0.9286, 0.8782], ["Al", 0.49, 0.3362, 0.9461], ["Al", 0.6286, 0.1446, 0.9434], ["O", 0.0682, 0.9036, 0.6786], ["La", 0.3373, 0.8319, 0.9265], ["O", 0.6869, 0.7189, 0.6869], ["O", 0.9865, 0.4684, 0.9628], ["O", 0.1396, 0.5364, 0.8427], ["O", 0.9732, 0.5715, 0.9123], ["O", 0.46, 0.1719, 0.9237]]}, "definitions": "The barrier for holes is the channel's valence edge less the insulator's, and that for electrons is the insulator's conduction edge less the channel's. By our own rule, the glass's valence edge passes over one filled level for every 20 anions, which in oxides usually puts it 0.2 to 0.7 eV under the highest, and with nitrogen can put it further. Its conduction edge passes over up to as many empty levels that are spread over fewer than ten atoms.", "run_times": ["r²SCAN and HSE06 on the channel's crystal (8 atoms): 8 s on 16 vCPUs (Intel Xeon).", "melt, quench and vibrations of the glass with PET-MAD, 6 runs (115 atoms): 1,783 to 2,730 s each on 4 vCPUs (AMD EPYC).", "r²SCAN relaxation of the glass in the DFT code, 6 runs (115 atoms): 101 to 402 s each on 16 vCPUs (AMD EPYC, Intel Xeon).", "levels of the glass in the DFT code, once with HSE06 and twice with dielectric-dependent PBE0, 6 runs (115 atoms): 206 to 384 s each on 16 vCPUs (AMD EPYC, Intel Xeon).", "melt and quench of the insulator on the channel with PET-MAD, 10 runs (290 atoms): 1,241 to 2,202 s each on 16 vCPUs (AMD EPYC).", "r²SCAN relaxation of the stack in the DFT code, 10 runs (386 atoms): 205 to 325 s each on 16 vCPUs (AMD EPYC, Intel Xeon)."]}